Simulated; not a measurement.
{"formula": "Tl2Ru2O7", "space_group": "Fd-3m", "property": "electric field gradients and quadrupole couplings", "method": {"name": "r²SCAN", "program": "dft", "known_error": "In our tests on 74 crystals, none a known magnet or with a U, 83 quadrupole couplings lay typically 10% from the measured ones, but small ones can be far off, and in four salts with nearly degenerate d orbitals Fe's Mössbauer splittings were mostly 1.6 to 3 times too large."}, "notes": ["The gradients are for atoms at rest. Vzz is the tensor's principal value of largest size. A coupling is the size of eQVzz/h, for the isotope's tabulated quadrupole moment Q (Stone, IAEA, INDC(NDS)-0833, 2021). A site's number counts its element's sites in the structure's order.", "Spin–orbit coupling is left out, which can move the gradients at and beside Tl. In our tests it moved some heavy elements' by next to nothing, and Bi's in Bi₂Se₃ by over half.", "We haven't compared a gradient at Tl with measurement, so the known error doesn't cover it.", "The remaining notes are on the crystal's structure and ground state.", "The magnetic orders were compared without spin–orbit coupling, which is strong on Ru, and can change which is lowest.", "r²SCAN can choose the wrong magnetic order, or give one to a crystal that really has none."], "caution": "The crystal's structure or ground state is in some doubt; see the notes after the results.", "values": {"sites": {"Tl": {"Vzz_1e21_V_per_m2": -26.6, "asymmetry": 0.22}, "Ru": {"Vzz_1e21_V_per_m2": -12.6, "asymmetry": 0.19, "isotope": "101Ru", "quadrupole_coupling_size_MHz": 141, "highest_NQR_line_MHz": 41.9}, "O1": {"Vzz_1e21_V_per_m2": -0.069, "asymmetry": 0.0, "Vzz_axis": "along ⟨100⟩", "isotope": "17O", "quadrupole_coupling_size_MHz": 0.043, "highest_NQR_line_MHz": 0.013}, "O2": {"Vzz_1e21_V_per_m2": 4.77, "asymmetry": 0.7, "Vzz_axis": "along ⟨110⟩", "isotope": "17O", "quadrupole_coupling_size_MHz": 2.95, "highest_NQR_line_MHz": 0.821}}}, "structure": {"origin_choice": 2, "cell": {"a": 10.217}, "sites": [["Tl", "16c", 0, 0, 0], ["Ru", "16d", 0.5, 0.5, 0.5], ["O", "8a", 0.125, 0.125, 0.125], ["O", "48f", 0.4244, 0.125, 0.125]], "relaxed_in": "r²SCAN", "starting_structure": "a calculated one from the Materials Project"}, "ground_state": {"method": "r²SCAN", "program": "dft", "energy_above_hull_meV_per_atom": 0, "magnetic_order": "antiferromagnetic", "kind_of_order_is_decided_in_this_method": false}, "notes_on_the_results": {"notes": ["By Löwdin's projections, O1's p orbital along the axis of Vzz holds 1.61 electrons, and the two across it 1.61 each on average; O2's p orbital along the axis of Vzz holds 1.55 electrons, and the two across it 1.67 each on average. These counts move charge from anions to cations, so they compare only between sites with like neighbours, and to about 0.03 electron. In our tests an imbalance of under 0.2 electron followed the gradient poorly.", "The structure's symmetry would allow no gradient at O1, but the magnetic order, or a distortion too slight to be shown, breaks that symmetry.", "The gradients are those of the magnetic state, whose order, uneven filling of the orbitals or slight distortion can give a site a gradient or an asymmetry that the structure's symmetry forbids. Where it makes a site's atoms differ, the largest is given. Vzz runs from +4.59 to +4.77 at O2. An NQR line leaves out the hyperfine field of that order, which would split it.", "The remaining notes are on the crystal's structure and ground state.", "The magnetic order is undecided, since the states that were compared may fill their orbitals differently.", "In its magnetic order, a distortion shifts atoms by up to 0.03 Å, which is averaged out in the structure that is given.", "Without a U, the gap in r²SCAN of a compound with moments on an open d shell can be several times too narrow."]}, "run_times": {"this_property": ["r²SCAN single point with electric field gradients (22 atoms, 5×5×5 k-mesh, spin-polarised): 21 s on 16 vCPUs (AMD EPYC).", "r²SCAN single point (22 atoms, 5×5×5 k-mesh, spin-polarised): 25 s on 16 vCPUs (AMD EPYC).", "Together these used 12 vCPU-minutes."]}}